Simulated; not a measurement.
{"formula": "Ba2V2O7", "space_group": "C2/m", "property": "effective masses", "method": {"name": "r²SCAN without spin–orbit coupling or phonons, as the bare bands' conductivity masses, averaged over each edge's carriers at 300 K", "program": "The DFT code and BoltzTraP2 26.3.1"}, "notes": ["A carrier's mass is the harmonic mean over directions.", "The distance to the next band is the least at one k-point, among the states within 0.1 eV of the edge.", "Coordinates of k are in the reciprocal axes of the conventional cell.", "The remaining notes are on the crystal's structure and ground state.", "In our tests on thirteen oxides of pentavalent V, the gap in r²SCAN was from 13% narrower than the measured one to 30% wider, and more often wider."], "caution": "Some of these results are doubtful; see the notes after them.", "values": {"electron_mass_mₑ": 3.7, "electron_masses_by_direction_mₑ": {"at 12° from c": 2.1, "at 12° from the normal to the bc plane": 3.7, "along b": 14}, "electron_density_of_states_mass_mₑ": 7.3, "effective_density_of_conduction_states_at_300_K_per_cm3": 5e+20, "conduction_bottom_at": "near k = (0.42, 0, 0.01)", "distance_to_the_next_conduction_band_eV": 0.0, "hole_mass_mₑ": 4.4, "hole_masses_by_direction_mₑ": {"along b": 2.4, "at 11° from c": 5.2, "at 11° from the normal to the bc plane": 14}, "hole_density_of_states_mass_mₑ": 4.7, "effective_density_of_valence_states_at_300_K_per_cm3": 2.6e+20, "valence_top_at": "zone-boundary point k = (0, 0, 0.5)", "distance_to_the_next_valence_band_eV": 0.04}, "structure": {"cell": {"a": 8.005, "b": 10.128, "c": 5.053, "beta": 99.84}, "sites": [["Ba", "4g", 0, 0.2951, 0], ["V", "4i", 0.2138, 0, 0.43], ["O", "2c", 0, 0, 0.5], ["O", "4i", 0.3537, 0, 0.7186], ["O", "8j", 0.2426, 0.1368, 0.2519]], "relaxed_in": "r²SCAN", "starting_structure": "a calculated one from the Alexandria database"}, "ground_state": {"method": "r²SCAN", "program": "dft", "energy_above_hull_meV_per_atom": 64, "magnetic_order": "none"}, "notes_on_the_results": {"notes": ["The remaining notes are on the crystal's structure and ground state.", "The crystal lies 64 meV per atom above another structure of this formula, one from the Materials Project in space group P-1."], "on_the_method": {"known_error": "We have no test on bands as narrow as its electrons' and holes', whose masses depend strongly on the functional, and whose real carriers often hop as small polarons."}}, "run_times": {"this_property": ["r²SCAN single point with band energies, 2 runs (11 atoms, 48 k-points): 7 s (bands at 1 k-point) and 13 s (bands at 84 k-points) on 4 vCPUs (AMD EPYC).", "r²SCAN single point with band energies, 4 runs (11 atoms, 48 k-points): from 6 s (bands at 128 k-points) to 22 s (bands at 320 k-points) on 16 vCPUs (AMD EPYC), summing to 52 s.", "BoltzTraP2, band interpolation and Boltzmann transport (11 atoms, 6 bands, 459 irreducible k-points): 10 s on 4 vCPUs (AMD EPYC).", "Together these used 16 vCPU-minutes."]}}